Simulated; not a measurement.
{"formula": "Rb2BaCu2H6", "space_group": "C2/m", "property": "effective masses", "method": {"name": "r²SCAN without spin–orbit coupling or phonons, as the bare bands' conductivity masses, averaged over each edge's carriers at 300 K", "program": "The DFT code and BoltzTraP2 26.3.1"}, "notes": ["A carrier's mass is the harmonic mean over directions.", "The distance to the next band is the least at one k-point, among the states within 0.1 eV of the edge.", "Coordinates of k are in the reciprocal axes of the conventional cell.", "The remaining notes are on the crystal's structure and ground state.", "The gap in r²SCAN is typically 20 to 30% too narrow, by our tests."], "caution": "Some of these results are doubtful; see the notes after them.", "values": {"electron_mass_mₑ": 0.55, "electron_masses_by_direction_mₑ": {"along c": 0.33, "along b": 0.6, "normal to the bc plane": 1.4}, "electron_density_of_states_mass_mₑ": 0.64, "effective_density_of_conduction_states_at_300_K_per_cm3": 1.3e+19, "conduction_bottom_at": "zone-boundary point k = (1, 0, 0)", "distance_to_the_next_conduction_band_eV": 1.62, "hole_mass_mₑ": 3.1, "hole_masses_by_direction_mₑ": {"along b": 1.2, "at 9° from c": 9.7, "at 9° from the normal to the bc plane": 20}, "hole_density_of_states_mass_mₑ": 7.5, "effective_density_of_valence_states_at_300_K_per_cm3": 5.1e+20, "valence_top_at": "zone-boundary point k = (1, 0, −0.5)", "distance_to_the_next_valence_band_eV": 0.04}, "structure": {"cell": {"a": 10.249, "b": 5.666, "c": 7.71, "beta": 112.46}, "sites": [["Rb", "4i", 0.19, 0, 0.6502], ["Ba", "2a", 0, 0, 0], ["Cu", "4i", 0.4587, 0, 0.2411], ["H", "4i", 0.2951, 0, 0.1146], ["H", "8j", 0.0462, 0.2599, 0.3031]], "relaxed_in": "r²SCAN", "starting_structure": "a calculated one from the Alexandria database"}, "ground_state": {"method": "r²SCAN", "program": "dft", "energy_above_hull_meV_per_atom": 92, "magnetic_order": "none"}, "notes_on_the_results": {"notes": ["The gap of these bands, 1.20 eV, is well under HSE06's with spin–orbit coupling, 2.05, so their edges may be other states than the real ones, or have other shapes."], "on_the_method": {"known_error": "We have no test on bands as narrow as its holes', whose masses depend strongly on the functional, and whose real carriers often hop as small polarons."}}, "run_times": {"this_property": ["r²SCAN single point with band energies, 3 runs (11 atoms, 48 k-points): from 8 s (bands at 1 k-point) to 16 s (bands at 72 k-points) on 4 vCPUs (Intel Xeon), summing to 33 s.", "r²SCAN single point with band energies, 4 runs (11 atoms, 48 k-points): from 8 s (bands at 257 k-points) to 14 s (bands at 320 k-points) on 16 vCPUs (Intel Xeon), summing to 41 s.", "BoltzTraP2, band interpolation and Boltzmann transport (11 atoms, 4 bands, 610 irreducible k-points): 27 s on 4 vCPUs (AMD EPYC).", "Together these used 15 vCPU-minutes."]}}